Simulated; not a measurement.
{"formula": "CsMn(CN)3", "space_group": "Fm-3m", "property": "lattice thermal conductivity", "of": {"temperature_K": 300}, "method": {"name": "the phonons' Boltzmann equation with three-phonon, four-phonon and isotope scattering but none by electrons or spins, and wave-like tunnelling between branches, on forces from r²SCAN", "program": "The DFT code, phono3py 4.13 and FourPhonon 1.3, with our own scripts for the force constants", "known_error": "Our test against measurement left out runs that failed such a check."}, "notes": ["The supercells' electrons are smeared by 0.2 eV, which weakens any anomaly that comes from the Fermi surface.", "Wavevectors q are in the reciprocal axes of the conventional cell.", "The remaining notes are on the crystal's structure and ground state.", "Without a U, r²SCAN can turn an insulating salt or complex with moments into a metal.", "r²SCAN can give a metal moments that are too large, or that the real one lacks, and can choose the wrong order."], "caution": "Some of these results are doubtful; see the notes after them.", "structure": {"cell": {"a": 10.053}, "sites": [["Cs", "8c", 0.25, 0.25, 0.25], ["Mn", "4a", 0, 0, 0], ["Mn", "4b", 0.5, 0.5, 0.5], ["C", "24e", 0.1902, 0, 0], ["N", "24e", 0.3071, 0, 0]], "relaxed_in": "r²SCAN", "starting_structure": "a calculated one from the Materials Project"}, "values": {"conductivity_W_per_m_K": null}, "ground_state": {"method": "r²SCAN", "program": "dft", "energy_above_hull_meV_per_atom": 95, "magnetic_order": "ferromagnetic"}, "notes_on_the_results": {"notes": ["The conductivity isn't settled, since the mesh of phonons is too coarse for it.", "The solution itself came to 4.43 W/(m K), as a mean over directions. That and the figures below may be far off, and count as no values. The force constants were fitted to the forces in 40 randomly displaced supercells, without the long-range forces of Born charges, which need a gap.", "The forces are those of the ferromagnetic state that was calculated, at 0 K. Heat that the spins carry is left out, and so is their scattering of phonons. That scattering would lower the lattice's part, above all where the spins are disordered. In r²SCAN the crystal has no gap, or one of under 0.1 eV. Heat that electrons carry, which is most of a good metal's, is left out, and so is their scattering of phonons. In our test, InAs, InSb and black phosphorus, whose calculated gaps are under 0.1 eV, came within 13% of their measured conductivities. Cu, TiC and θ-TaN came within 15% of the lattice's part in published calculations that have that scattering, but W was 4 times as high. Al was about 2 to 3.5 times as high as published even without it. TiN, HfN, TaC and NbC, which were checked for their high values, were 4 to 9 times as high as published lattice parts.", "The heat capacity is 1.81 MJ/(m³ K). In displacements as large as classical thermal motion's, the cubic forces are 15% of the harmonic ones. The strongest bonds set that figure, which says little of a loosely held atom. Over all the modes, most of which carry little heat, the phonons' widths are on average 2.0% of their frequencies, and would be 1.0% without four-phonon scattering. Four-phonon collisions make 27% of the scattering of those that carry the heat.", "Half of the heat is carried by phonons below 115 cm⁻¹, and nine tenths below 248, in a spectrum that reaches 2128 and whose widest gap runs from 608 to 2007. Half is carried by free paths of over 8.8 nm, in modes that hold 4.5% of the heat capacity. Half is carried by phonons that are faster than 4.2 km/s, and half by those that live longer than 1.9 ps. These medians follow whichever modes still carry the heat, so more scattering can raise them.", "By frequency, in steps of 50 cm⁻¹ from zero, the shares of the heat are 17, 12, 40, 9, 12, 4 and 3%, with 3% above 350. By branch, counted from the lowest at each wavevector, the first 6 carry 8, 6, 2, 0, 0 and 0%, and the other 42 together 82%.", "These are the 8 modes with the largest shares of the heat on this mesh of 343 wavevectors, each with its number of equivalent wavevectors, its frequency, speed and lifetime, and their joint share: branch 9 at q = (6/7, 2/7, 0), ×24, 114 cm⁻¹, 7.6 km/s, 2.9 ps, 5.2%; branch 8 at q = (4/7, 2/7, 0), ×24, 110 cm⁻¹, 7.0 km/s, 3.2 ps, 4.9%; branch 12 at q = (3/7, 1/7, 1/7), ×24, 140 cm⁻¹, 6.6 km/s, 3.0 ps, 4.0%; branch 8 at q = (5/7, 3/7, 1/7), ×48, 121 cm⁻¹, 5.5 km/s, 1.4 ps, 2.7%; branch 10 at q = (5/7, 1/7, 1/7), ×24, 131 cm⁻¹, 5.9 km/s, 2.4 ps, 2.5%; branch 7 at q = (5/7, 3/7, 1/7), ×48, 85 cm⁻¹, 5.7 km/s, 1.2 ps, 2.5%; branch 8 at q = (6/7, 2/7, 2/7), ×24, 109 cm⁻¹, 4.7 km/s, 3.2 ps, 2.2%; branch 2 at q = (1/7, 1/7, 1/7), ×8, 30 cm⁻¹, 2.5 km/s, 18 ps, 2.0%. The modes nearest Γ also stand for the longer waves that the mesh misses, so their shares, and those of the lowest frequencies, depend on the mesh. The four-phonon rates are sampled at random, so the lifetime and share of a mode that is scattered mostly that way can be far off.", "It would be 44% higher without four-phonon scattering, 5% higher with one isotope of each element, and 2% lower by relaxation times, which treat every collision as resisting the flow. Tunnelling between modes gives 10% of it, or 0.45 W/(m K), which is left out of the shares of the heat above. Our own correction for the longest sound waves, which phono3py's mesh samples poorly, gives 4% of the conductivity. In grains of 100 nm, whose walls scatter every phonon, it is 3.92 W/(m K), or 88% as much. That includes 0.44 W/(m K) of tunnelling, which was calculated again with the walls' scattering added to the modes' widths. Of the heat in those grains, tunnelling aside, half is carried below 118 cm⁻¹ and nine tenths below 262, and the lowest three branches carry 13%. Tunnelling isn't calculated again for the mean values without four-phonon scattering and with one isotope of each element, but is held at 0.45 W/(m K).", "By the fitted force constants, the lowest optical mode at Γ is 51 cm⁻¹, with 100% of its kinetic energy on Cs; and the lowest mode of the waves that double the cell, at X, is 43 cm⁻¹, moving the atoms mostly across the wavevector, with 99% of its kinetic energy on Cs. A mode can be low because its atoms are heavy, so these shares needn't show which atom is held most loosely.", "The widths and the four-phonon share may be too high, and the conductivity too low, since the crystal has stiff bonds, with phonons up to 2128 cm⁻¹, and where such bonds swing, as in a molecular ion, this method can overstate four-phonon scattering.", "Its harmonic spectrum, by frozen waves, isn't settled, since shifts of the atoms by about 0.003 Å changed the energy or the moments by more than harmonic forces allow. So its stability isn't known, and the same may have spoilt the numbers here."]}, "run_times": {"this_property": ["Drawing of randomly displaced supercells: 1 s on 4 vCPUs (AMD EPYC).", "r²SCAN single point, 44 runs (spin-polarised): from 56 s (48 atoms, 24 k-points) to 9.4 min (80 atoms, 50 k-points) on 16 vCPUs, summing to 1.7 h.", "phono3py and FourPhonon, phonon Boltzmann transport with three-phonon scattering and randomly sampled four-phonon processes, after a fit of force constants to given forces (16 atoms, 343 three-phonon q-points): 4.5 min on 16 vCPUs (AMD EPYC).", "Together these used 28 vCPU-hours."]}}